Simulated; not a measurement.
{"formula": "AlSiSe3", "space_group": "P-31m", "property": "dielectric response", "method": {"name": "r²SCAN perturbation theory for the field, and r²SCAN+rVV10 finite displacements for the vibrations, at 0 K", "program": "dft", "known_error": "In our tests against measurements, in r²SCAN, electronic permittivities of main-group and closed-shell compounds were typically 4% too high (65 crystals), and static ones under 20 were 4% off (85, mostly measured at room temperature)."}, "notes": ["The indices and the reflectance, at normal incidence, hold well below the gap and above the vibrations, and the polarisability is by Clausius and Mossotti's relation. A single permittivity is a mean over directions, and the single index and the reflectance follow from the mean electronic permittivity. The principal indices are listed lowest first, and the birefringence is their spread.", "Tensors have x along a and y in the plane of a and b, and a Born tensor is that of the atom at its site's listed position, with a row for each direction of the field.", "The listed frequencies are harmonic, at Γ and transverse, with each degenerate set given once. Stability away from Γ wasn't calculated.", "The remaining notes are on the crystal's structure and ground state.", "The gap in r²SCAN+rVV10 is typically 20 to 30% too narrow, by our tests."], "values": {"static_permittivity": 10.9, "electronic_permittivity": 6.91, "ionic_permittivity": 4.03, "refractive_index": 2.63, "principal_refractive_indices": [2.184, 2.825, 2.825], "birefringence": 0.641, "reflectance_below_the_gap": 0.202, "electronic_polarisability_Å3_per_formula_unit": 18.1, "static_permittivity_tensor": [[13.8, 0, 0], [0, 13.8, 0], [0, 0, 5.24]], "electronic_permittivity_tensor": [[7.98, 0, 0], [0, 7.98, 0], [0, 0, 4.77]], "born_charges_e": [{"site": "Al", "mean": 2.94, "tensor": [[3.59, 0, 0], [0, 3.59, 0], [0, 0, 1.65]]}, {"site": "Si", "mean": 1.87, "tensor": [[2.52, 0, 0], [0, 2.52, 0], [0, 0, 0.57]]}, {"site": "Se", "mean": -1.6, "tensor": [[-2.32, 0, 0.4], [0, -1.75, 0], [0.13, 0, -0.74]]}], "infrared_active_frequencies_cm-1": [120, 131, 160, 233, 256, 363, 428], "permittivity_that_each_adds": [0.25, 0.0, 0.04, 3.19, 0.01, 0.14, 0.39], "other_optical_frequencies_cm-1": [94, 103, 137, 155, 164, 172, 219, 226, 256, 423, 575], "highest_polar_longitudinal_frequency_cm-1": 448}, "structure": {"cell": {"a": 6.278, "c": 6.681}, "sites": [["Al", "2c", "1/3", "2/3", 0], ["Si", "2e", 0, 0, 0.1672], ["Se", "6k", 0.3541, 0, 0.2447]], "relaxed_in": "r²SCAN+rVV10", "starting_structure": "a calculated one, made by putting other elements into a structure from the Materials Project or the Crystallography Open Database and relaxing it with the learned potential PET-OMat"}, "ground_state": {"method": "r²SCAN+rVV10", "program": "dft", "energy_above_hull_meV_per_atom": 1, "magnetic_order": "none"}, "notes_on_the_results": {"notes": ["Of the 4.03 that the ions add to the mean permittivity, 3.19 comes from the vibration at 233 cm⁻¹ (kinetic energy 86% Al and 13% Se) and 0.39 from that at 428 cm⁻¹ (81% Si and 18% Se). The lowest vibration that adds 0.1 or more is at 120 cm⁻¹ (97% Se), and adds 0.25. The polar vibrations' mean frequency, weighted by what each adds and taken over inverse squares, is 222 cm⁻¹.", "The lowest optical vibration's kinetic energy is 92% Se, and the highest one's 99% Si.", "The structure's symmetry forbids piezoelectricity."]}, "run_times": {"this_property": ["r²SCAN+rVV10 finite-difference Γ-point phonons with their ground state (10 atoms, 81 k-points): 3.9 min on 4 vCPUs (Intel Xeon Platinum 8375C).", "r²SCAN DFPT permittivity and Born charges with their ground state (10 atoms, 81 k-points, 375-point k-mesh for the density and further k-points of its own for the field's response): 67 s on 4 vCPUs (AMD EPYC 9R45).", "Together these used 20 vCPU-minutes."]}}